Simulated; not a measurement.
{"formula": "Mg3MoN4", "space_group": "Pmn2_1", "property": "point defect", "of": {"defect": "Fe on Mg's site", "site": ["Mg", "4b", 0.2476, 0.3309, 0.4993]}, "method": {"name": "r²SCAN supercell at one k-point, searched from several starting structures in PBEsol, relaxed in VASP, given its energies by single points in our DFT code, corrected for its size, and set against HSE06's band edges", "program": "VASP 6.6.1 for the supercells' structures, with our DFT code for their energies, our DFT code for the band edges and the permittivity, and pydefect 0.10.1 for the correction", "known_error": "Twenty-nine levels of Ti to Cu, nearly all in tetrahedral semiconductors, were 0.2 eV from measured ones on average, but both in gaps of over 3.5 eV were 0.8 too high; formation energies were 0.5 eV off for Schottky and Frenkel pairs, nearly all in halides, and a like calculation of neutral oxygen vacancies was 0.8 eV off. All those tests but the oxygen vacancies' had VASP's energies for the supercells, and not our DFT code's. The cells weren't relaxed again in our DFT code, which would usually change the energies only slightly. A capture's relaxation and emission peak are more sensitive to that."}, "notes": ["Where Fe has a partly filled d or f shell, its levels are less sure, since r²SCAN misplaces such a shell.", "The remaining notes are on the crystal's structure and ground state.", "The gap in r²SCAN is typically 20 to 30% too narrow, by our tests."], "caution": "Some of these results are doubtful; see the notes after them.", "structure": {"cell": {"a": 6.726, "b": 5.816, "c": 5.229}, "sites": [["Mg", "2a", 0, 0.1612, 0], ["Mg", "4b", 0.2476, 0.3309, 0.4993], ["Mo", "2a", 0, 0.8293, 0.4906], ["N", "2a", 0, 0.1351, 0.5969], ["N", "2a", 0, 0.8266, 0.1381], ["N", "4b", 0.2305, 0.6774, 0.5976]], "relaxed_in": "r²SCAN", "starting_structure": "a calculated one from the Materials Project"}, "values": {"host_band_gap_eV": 4.25, "stable_charges": [2, 1, 0, -1], "transition_levels": [{"charges": "+2/+1", "above_valence_band_eV": 0.37, "below_conduction_band_eV": 3.88}, {"charges": "+1/0", "above_valence_band_eV": 2.54, "below_conduction_band_eV": 1.71}, {"charges": "0/-1", "above_valence_band_eV": 3.77, "below_conduction_band_eV": 0.48}], "formation_energy_with_fermi_level_at_valence_band_top_eV": {"+4": -0.75, "+3": -1.18, "+2": -1.22, "+1": -0.84, "0": 1.7, "-1": 5.47, "-2": 10.11}, "formation_energy_with_fermi_level_in_mid_gap_eV": 1.28, "growth_for_these_energies": {"chemical_potentials_from_elements_at_0_K_eV": {"Fe": 0.0, "Mg": -0.87}, "in_equilibrium_with": ["elemental Fe", "solid Mg₃N₂ from the Materials Project", "solid MgMoN₂ from the Materials Project"]}, "unpaired_electrons": {"+2": 4, "+1": 5, "0": 4, "-1": 3}, "capture_of_a_carrier": {"charge_before": 0, "captures": "hole", "zero_phonon_line_eV": 2.54, "relaxation_energy_eV": 0.43, "mean_phonon_energy_meV": 81, "huang_rhys_factor": null, "classical_barrier_to_nonradiative_capture_eV": null, "emission_peak_if_radiative_eV": 2.11, "emission_width_at_300_K_eV": 0.46}}, "ground_state": {"method": "r²SCAN", "program": "our DFT code", "energy_above_hull_meV_per_atom": 0, "magnetic_order": "none"}, "notes_on_the_results": {"notes": ["Charges from +4 to −2 were calculated, in a supercell of 64 atoms whose images lie 10.3 Å apart. There, at one mean-value k-point, away from Γ, VASP relaxed 37 defect structures with PBEsol, and then, with r²SCAN, the best at each charge that the defect held. A relaxation stops, often at its first step in the second functional, once it is predicted to gain under 4 meV more in the first or 8 meV in the second, and that gain is counted. One that runs out of steps may have up to 50 meV left. The size correction (after Kumagai and Oba) uses a static permittivity of 8.6 to 10.8 by axis. Of two sites it is on the one that is lowest at a charge of 0, by 0.08 eV in PBEsol. Its other charges were started only there, and on another site its levels may differ.", "Aligned by the mean electrostatic potential, HSE06's valence-band top lies 0.54 eV below r²SCAN's, and its conduction-band bottom 0.25 eV above r²SCAN's, whose gap is 3.46 eV with the supercell's settings. Unless it is said below, a deep level stays put while those edges move, so its depth changes by that edge's shift.", "The formation energies and levels are from single points in our DFT code with r²SCAN, at the same k-point, on the structures that VASP relaxed: the perfect cell's and the defect's at charges of +4, +3, +2, +1, 0, −1 and −2. The elements' energies are our DFT code's too, as the chemical potentials are. The structures, the spins, the orbitals that decide which states count and the relaxation that follows a capture are VASP's. So are r²SCAN's own gap and band edges above.", "At a charge of 0, with four unpaired electrons and 90% of the atoms' spin on one Fe, it has 4 N at 2.02 to 2.05 Å, where Mg had 4 N at 2.06 to 2.11 Å. At a charge of −1, with three unpaired electrons and 89% of the atoms' spin on one Fe, it has 4 N at 2.02 to 2.09 Å, where Mg had 4 N at 2.06 to 2.11 Å. At a charge of +1, with five unpaired electrons and 83% of the atoms' spin on one Fe, it has 4 N at 1.98 Å, where Mg had 4 N at 2.06 to 2.11 Å. At a charge of +2, with four unpaired electrons and 84% of the atoms' spin on one Fe, it has 4 N at 1.86 to 1.94 Å, where Mg had 4 N at 2.06 to 2.11 Å.", "By these energies the crystal can't form from N₂ at 1000 K and 1 bar (−1.03 eV for N), so the growth that needs the least of that gas is taken, whether or not it is the best.", "At a charge of 0 the defect can capture a hole from the valence-band top, which frees 2.54 eV. The atoms then move, by 0.7 amu^½ Å in mass-weighted distance, and give 0.43 eV to phonons, so the emission peaks at 2.11 eV. Of that relaxation, 0.21 eV is the correction for the cell's size, mostly for the ions' polarisation beyond it. The motion and its forces are only those within the cell. By the forces that set off that motion, the phonons' mean energy is 81 meV. That makes the band 0.44 eV wide at half its height in the cold, and 0.46 eV at 300 K. The classical barrier to capture and the Huang–Rhys factor are too sensitive to the small forces that were left on the initial structure to be given. Any error in HSE06's gap passes into these energies. Stiff modes rule the phonons' mean energy, so a Huang–Rhys factor made from it would be a lower bound. This isn't the light of a transition within Fe's own d or f shells, which wasn't calculated. In our tests in GaN, this method's emission peaks were 0.15 to 0.9 eV too low.", "With the Fermi level less than 0.84 eV above the valence-band top its energy is below zero, so it would form until it had pushed the Fermi level back.", "At a charge of +4, +3 and −2, where it isn't stable, the last carriers may be the band's own, which only so small a cell holds near the defect. The size correction reaches 3.1 eV, so the energy at a charge of +4 and +3 is less sure. The level (+2/+1) lies inside r²SCAN's own valence band, and would leave the gap if it moved with that edge to HSE06's. An electron that might trap itself beside it wasn't sought. Only the nearest neighbours are listed, so longer bonds may be left out. HSE06 often makes so wide a gap too narrow, by a few tenths of an eV or, in the widest, by over 2 eV, so levels may lie further from one edge or both than is given, and one just inside the true gap may be missed. The edges' error also passes into the formation energies of charged states, and of those with a shallow or localised carrier.", "The remaining notes are on the crystal's structure and ground state.", "Learned potentials relaxed some other structures of this formula and put them higher, and DFT didn't calculate them, so one may still be lower."]}, "run_times": {"this_property": ["Our DFT code, r²SCAN single point, 9 runs: from 7 s (16 atoms, 48 k-points) to 2.1 min (64 atoms, 1 k-point, spin-polarised, charged cell) on 4 vCPUs, summing to 9.8 min.", "Our DFT code, HSE06 single point with band energies (16 atoms, 36 k-points, bands at 6 k-points): 66 s on 16 vCPUs (AMD EPYC).", "Our DFT code, r²SCAN single point with band energies (16 atoms, 108 k-points, bands at 4 k-points): 15 s on 4 vCPUs (AMD EPYC).", "Our DFT code, r²SCAN DFPT Γ-point phonons, permittivity and Born charges with their ground state (16 atoms, 48 k-points, further k-points of its own for the field's response): 91 s on 4 vCPUs (Intel Xeon 6975P-C).", "pydefect, finite-size charge corrections, 40 runs: 2 to 3 s each on 4 vCPUs (AMD EPYC), summing to 89 s.", "Its runs, timed or not, include those on the perfect crystal, and any on an element, but not those behind its hull of competing phases."]}}